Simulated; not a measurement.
{"fragment": "SiH2Cl", "formula": "SiH2Cl", "covered_by": "Me-amd*, 3 in the cell, or 1.9 a nm²", "abbreviations": {"Me-amd": "N,N'-dimethylacetamidinate, C4H9N2"}, "face": "NiSi(111)", "about": "Part of a network of reactions for the thermal atomic layer deposition of NiSi on itself. The slab was cut from the crystal at rev-vdW-DF2's lattice (a = 5.156, b = 3.364, c = 5.600 Å), and is 8.2 Å thick, with its lowest 57% of atoms held and Ni and Si outermost. In rev-vdW-DF2 it had the lowest surface energy, by only 1 to 3%, of 39 endings of 9 low-index faces that aren't polar, each in its smallest cell, at chemical potentials midway between those of the film's equilibria with its two neighbouring solids. In rev-vdW-DF2's tests of this slab with Cl, CO and an adatom, a finer k-mesh than the energies' moved an energy of adsorption by up to 0.01 eV (0.8%), a wider cell (where the site was the same) by 0.009 eV (0.7%), and more held layers by 0.03 eV (2.3%), where the percentages are of those energies' mean size.", "method": "Plane-wave PAW DFT in our DFT code. rev-vdW-DF2 made the structures and vibrations, from starts that learned potentials proposed, and r²SCAN+rVV10, optB88-vdW and RPBE are single points on those structures. optB88-vdW is close kin to rev-vdW-DF2, so their agreement shows little. RPBE has no dispersion, so it binds large fragments too weakly, to the slab and to each other. A star marks what is adsorbed. Energies are electronic, with no zero-point energy unless they say so. PET-MAD ran with D3 dispersion. The slab is Ni56Si64, with its lowest 68 atoms held, in a cell of 1.54 nm² by 25 Å, with a dipole correction. Its k-mesh is 2×2 shifted for structures and 3×3 shifted for energies, which are extrapolated from a Gaussian smearing of 0.2 eV. Each energy had a search for lower electronic states. rev-vdW-DF2's also tested for a magnet, and the other methods have spin only where it found one. In a bond or a structure the slab's atoms are marked (s) and the layer's (l), and z is from the slab's highest atom under the layer alone. Atoms count as bonded within 1.22 times the sum of their covalent radii plus 0.1 Å, and hollows of different stacking aren't told apart. Wavenumbers are with the slab held still, so by the reduced mass the stretch of a bond to one of its atoms is too low, by up to about half where that atom is much the lighter. The layer is held still too, so the stretch of a heavy atom's bond to one of its light atoms can be several times too low. The layer's copies are spectators, and whatever the equation names is added to them. Every structure has that same count, which stay whole on the slab but are arranged anew, and its energy is taken against the layer alone, as its own search arranged it, which needn't be the lowest way. What is added can squeeze the spectators into the rest of a small cell, which can cost more than on a wide face at this coverage. Only a metal atom that is added, bare or in a complex, may bond to spectators, and not if one of its ligands is their like. Any other bond to one counts as another species, and so as another step. Whether such a layer would form, or last at a process's temperature, isn't tested here.", "the_layer_alone_in_rev-vdW-DF2": {"copies_by_their_bonds": {"C to 1 Si; N to 1 Si (×2)": 2, "N to 1 Si (×2)": 1}}, "known_errors": ["Against 9 binding energies of H, O and small molecules on Ru, Rh and Ir, derived from measurements, the mean absolute error was 0.33 eV (29% of the mean size) in rev-vdW-DF2, 0.49 (43%) in r²SCAN+rVV10, 0.33 (29%) in optB88-vdW and 0.29 (25%) in RPBE. In rev-vdW-DF2, all of them were too strong. RPBE's error is mostly that of NH₃ and two alkanes, which it binds too weakly or not at all. In rev-vdW-DF2, 7 differences between them of over 0.2 eV (0.61 on average) were 25% off, and 100% had the right sign. So rev-vdW-DF2 missed our pass mark (0.2 eV and 25%, with differences under 50% off and 85% right in sign). Trends between faces are barely tested. No measured case had a halogen, a precursor or a large ligand, or was on Mo or a compound.", "That check is of clean faces. Among spectators only two values were checked, water's binding among O on Ru and CO's barrier to burning among O on Rh (with 0.44 of a layer, against the measured 0.5), and the mean absolute error was 0.18 eV (20% of the mean size) in rev-vdW-DF2, 0.33 (37%) in r²SCAN+rVV10, 0.18 (21%) in optB88-vdW and 0.27 (30%) in RPBE. These are too few for a pass.", "A lower arrangement may exist. A fragment that is no step's reactant has seldom had such a start.", "Of 161 random states and tops on covered faces, a search twice as long from another seed found one lower by over 0.1 eV for 29 (18%), by 1.12 eV at most, and only a higher one for 25. It found one for 1 of the 2 that had none.", "In 14 random cases with no spin in the narrower cells, VASP's r²SCAN+rVV10 gave the saddles' heights over their two ends within 0.008 eV of this program's on average (1.0% of their mean size), and 0.04 eV at worst."], "search": "The learned potential PET-MAD relaxed 120 starts, and then 96 changes to the lowest. Some were set aside, as it broke up (3 starts). Another learned potential relaxed the lowest again. DFT relaxed 4 of the proposed structures.", "reaction": "SiH4(g) + HCl(g) → SiH2Cl* + 1.5 H2(g)", "its_energy_eV": {"covered": {"rev-vdW-DF2": -1.76, "r²SCAN+rVV10": -1.73, "optB88-vdW": -1.85, "RPBE": -1.57, "range": "0.28 eV, 16% of their mean size (0.12 eV without RPBE)", "signs": "agree"}, "clean": {"rev-vdW-DF2": -1.77, "r²SCAN+rVV10": -1.88, "optB88-vdW": -1.83, "RPBE": -1.18}}, "rise_from_the_clean_face_eV": {"rev-vdW-DF2": 0.0, "r²SCAN+rVV10": 0.15, "optB88-vdW": -0.02, "RPBE": -0.38, "range": "0.53 eV, 385% of their mean size (0.17 eV without RPBE)", "signs": "differ, but only by RPBE's"}, "in_rev-vdW-DF2": {"bonded": "Si to 1 Si", "bonded_on_the_clean_face": "Si to 1 Si", "bonds_to_the_slab_Å": {"Si1–Si(s)": [2.34]}, "own_bonds_Å": {"Si1–H2": 1.5, "Si1–H3": 1.5, "Si1–Cl4": 2.14}, "bader_charge_e": -0.32, "bader_charges_e": {"Si1": 1.75, "H2": -0.65, "H3": -0.65, "Cl4": -0.77}, "work_function_eV": {"the_layer_alone": 3.22, "with_it": 3.01}, "wavenumbers_cm-1": "40 64 103 106 287 421 437 659 755 887 2094 2113", "to_the_nearest_spectators_Å": ["Cl4–H(l) 2.85", "Cl4–H(l) 2.93", "Cl4–H(l) 4.10"], "structure_Å": "Si1 0.00 0.00 2.25; H2 0.72 -1.02 3.09; H3 -1.43 0.02 2.70; Cl4 0.78 1.87 2.93; Si(s) 0.35 -0.36 -0.03; H(l) 3.17 0.30 2.92; H(l) -2.10 2.34 3.15; H(l) 2.09 5.64 2.00"}, "notes": ["Some of the clean face's values are from a cell of another width."], "run_times": ["a search for a fragment's layers with the learned potential PET-MAD (240 atoms): 5,788 s on 16 vCPUs (AMD EPYC).", "anneals by molecular dynamics, and relaxations with a learned potential, and not DFT (165 atoms): 123 s on one shared H100.", "relaxations with a learned potential, and not DFT, 2 runs (165 to 169 atoms): 1 to 2 s each on one shared H100.", "rev-vdW-DF2 relaxation of a slab in our DFT code, 9 runs (165 to 169 atoms): 231 to 584 s each on 16 vCPUs (AMD EPYC, Intel Xeon).", "rev-vdW-DF2 single point on a slab in our DFT code, with a search for lower electronic states, 4 runs (165 to 169 atoms): 68 to 925 s each on 16 vCPUs (AMD EPYC, Intel Xeon).", "a search for a fragment's poses with the learned potential PET-MAD (124 atoms): 229 s on 16 vCPUs (Intel Xeon).", "a search for a fragment's poses among spectators with the learned potential PET-MAD (169 atoms): 2,009 s on 16 vCPUs (Intel Xeon).", "r²SCAN+rVV10 single point on a slab in our DFT code, with a search for lower electronic states, 2 runs (165 to 169 atoms): 261 to 362 s each on 16 vCPUs (AMD EPYC, Intel Xeon).", "optB88-vdW single point on a slab in our DFT code, with a search for lower electronic states, 2 runs (165 to 169 atoms): 99 to 181 s each on 16 vCPUs (AMD EPYC, Intel Xeon).", "RPBE single point on a slab in our DFT code, with a search for lower electronic states, 2 runs (165 to 169 atoms): 69 to 107 s each on 16 vCPUs (AMD EPYC, Intel Xeon).", "rev-vdW-DF2 force constants of an adsorbate by finite differences in our DFT code (169 atoms): 631 s on 16 vCPUs (AMD EPYC)."]}